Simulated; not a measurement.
{"formula": "CaRuO4", "space_group": "P-1", "property": "Bader charges", "method": {"name": "r²SCAN, with Bader's analysis of the density", "program": "our DFT code", "known_error": "In our tests on over 100 crystals, our DFT code's and VASP's mean charges of an element differed by 0.01 e in the median, and by about 0.3 e at most, in perchlorates, where our DFT code's match a calculation with all the electrons."}, "notes": ["Sites are numbered by element in the order of the structure's list, and are given only where an element's atoms differ by 0.05 e or more.", "A Bader charge is not an oxidation state: in a salt it's usually smaller, and in an alloy it also counts how the atoms share the space.", "Our own script averages the atoms' charges, and gives any maximum of the density on a bond between two like atoms of a non-metal or metalloid to those atoms.", "The remaining notes are on the crystal's structure and ground state.", "r²SCAN can choose the wrong magnetic order, or give one to a crystal that really has none."], "caution": "The crystal's structure or ground state is in some doubt; see the notes after the results.", "values": {"mean_charges_e": {"Ca": 1.65, "Ru": 2.19, "O": -0.96}, "charges_of_unlike_sites_e": {"O1": -0.97, "O2": -0.96, "O3": -0.92, "O4": -1.0}, "mean_basin_volumes_Å3": {"Ca": 11.6, "Ru": 10.5, "O": 13.6}}, "structure": {"cell": {"a": 5.057, "b": 5.333, "c": 6.475, "alpha": 111.15, "beta": 107, "gamma": 93.1}, "sites": [["Ca", "2i", 0.1125, 0.352, 0.2359], ["Ru", "2i", 0.3864, 0.1353, 0.7136], ["O", "2i", 0.1267, 0.3006, 0.5902], ["O", "2i", 0.2209, 0.058, 0.9002], ["O", "2i", 0.2961, 0.6467, 0.0876], ["O", "2i", 0.452, 0.7981, 0.5565]], "relaxed_in": "r²SCAN", "starting_structure": "a calculated one from the Alexandria database"}, "ground_state": {"method": "r²SCAN", "program": "our DFT code", "energy_above_hull_meV_per_atom": 14, "magnetic_order": "antiferromagnetic"}, "notes_on_the_results": {"notes": ["The remaining notes are on the crystal's structure and ground state.", "The crystal's relaxation began in space group I4_1/a with 12 atoms in the primitive cell, and didn't keep that symmetry.", "Another structure of this formula, one from OQMD in space group Pbcn, lies 10 meV per atom below the crystal.", "Without a U, the gap in r²SCAN of a compound with moments on an open d shell can be several times too narrow.", "The ground state leaves out spin–orbit coupling, which is strong on Ru, and can change or remove the moments, and with them the order and any gap."]}, "run_times": {"this_property": ["Our DFT code, r²SCAN single point with Bader charges (24 atoms, 128 k-points, spin-polarised): 33 s on 16 vCPUs (AMD EPYC)."]}}